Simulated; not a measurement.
{"formula": "SrReH9", "space_group": "P6_3/mmc", "property": "electric field gradients and quadrupole couplings", "method": {"name": "r²SCAN", "program": "dft", "known_error": "In our tests on 74 crystals, 83 quadrupole couplings of various elements lay typically 10% from the measured ones, and within 25% four times in five, though small ones can be far off."}, "notes": ["The gradients are for atoms at rest. Vzz is the tensor's principal value of largest size. A coupling is the size of eQVzz/h, for the isotope's tabulated quadrupole moment Q (Stone, IAEA, INDC(NDS)-0833, 2021). A site's number counts its element's sites in the structure's order. The gradients are calculated with harder PAW data than usual, which can change the gradients at elements other than Re by about a tenth.", "Spin–orbit coupling is left out, which can move the gradients at and beside Re. In our tests it moved some heavy elements' by next to nothing, and Bi's in Bi₂Se₃ by over half.", "Our tests had no ²H.", "The remaining notes are on the crystal's structure and ground state.", "The gap in r²SCAN is typically 20 to 30% too narrow, by our tests.", "With spin–orbit coupling a gap in r²SCAN is usually too narrow, so it needn't be nearer the real one than the gap without."], "structure": {"cell": {"a": 5.006, "c": 9.219}, "sites": [["Sr", "2a", 0, 0, 0], ["Re", "2c", "1/3", "2/3", 0.25], ["H", "6h", 0.1426, 0.2852, 0.25], ["H", "12k", 0.4724, 0.9448, 0.1203]], "relaxed_in": "r²SCAN", "starting_structure": "a guess, made by putting other elements into another crystal's structure, and relaxing or resizing it with learned potentials"}, "values": {"sites": {"Sr": {"Vzz_1e21_V_per_m2": -1.54, "asymmetry": 0.0, "isotope": "87Sr", "quadrupole_coupling_size_MHz": 11.3, "highest_NQR_line_MHz": 1.89}, "Re": {"Vzz_1e21_V_per_m2": 4.67, "asymmetry": 0.0, "Vzz_axis": "along c", "isotope": "187Re", "quadrupole_coupling_size_MHz": 219, "highest_NQR_line_MHz": 65.8}, "H1": {"Vzz_1e21_V_per_m2": 1.38, "asymmetry": 0.26, "isotope": "2H", "quadrupole_coupling_size_MHz": 0.095, "highest_NQR_line_MHz": 0.078}, "H2": {"Vzz_1e21_V_per_m2": 1.15, "asymmetry": 0.19, "isotope": "2H", "quadrupole_coupling_size_MHz": 0.079, "highest_NQR_line_MHz": 0.063}}}, "ground_state": {"method": "r²SCAN", "program": "dft", "energy_above_hull_meV_per_atom": 0, "magnetic_order": "none"}, "notes_on_the_results": {"notes": ["By Löwdin's projections, Re's d orbitals hold 5.99 electrons, and dxy + dx²−y² − (dxz + dyz)/2 − dz² is +0.01, with z along the axis of Vzz. These counts move charge from anions to cations, so they compare only between sites with like neighbours, and to about 0.03 electron. A positive imbalance makes Vzz more positive, but uneven p orbitals, which aren't counted, often outweigh it."]}, "run_times": {"this_property": ["r²SCAN single point with electric field gradients (22 atoms, 256 k-points, 800 eV cutoff): 8 s on 4 vCPUs (AMD EPYC).", "r²SCAN single point (22 atoms, 256 k-points): 4 s on 4 vCPUs (AMD EPYC).", "Together these used 48 vCPU-seconds."]}}